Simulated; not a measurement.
{"fragment": "CH2C(C)CCHCHC", "formula": "C7H4", "face": "Ru(0001)", "about": "Part of a network of reactions for the thermal atomic layer deposition of Ru on itself. The slab was cut from the crystal at rev-vdW-DF2's lattice (a = 2.711, c = 4.276 Å), and is 6.4 Å thick, with its lowest 50% of atoms held. In rev-vdW-DF2's tests of this slab with Cl, CO and an adatom, a finer k-mesh than the energies' moved an energy of adsorption by up to 0.01 eV (0.5%), a wider cell (where the site was the same) by 0.01 eV (0.6%), and more held layers by 0.07 eV (3.3%), where the percentages are of those energies' mean size.", "method": "Plane-wave PAW DFT. rev-vdW-DF2 made the structures and vibrations, from starts that learned potentials proposed, and r²SCAN+rVV10, optB88-vdW and RPBE are single points on those structures. optB88-vdW is close kin to rev-vdW-DF2, so their agreement shows little, and RPBE has no dispersion, so it binds large fragments too weakly. A star marks what is adsorbed. Each fragment is alone in its cell on a clean face, where a film that grows is crowded and rough. Energies are electronic, with no zero-point energy unless they say so. The slab is Ru64, with its lowest 32 atoms held, in a cell of 1.02 nm² by 22.5 Å, with a dipole correction. Its k-mesh is 2×2 shifted for structures and 3×3 shifted for energies, which are extrapolated from a Gaussian smearing of 0.2 eV. Each energy had a search for lower electronic states. rev-vdW-DF2's also tested for a magnet, and the other methods have spin only where it found one. Free molecules and solids were relaxed in rev-vdW-DF2 too, in cells and meshes of their own, and each method has one cutoff for them and the slab. Atoms count as bonded within 1.22 times the sum of their covalent radii plus 0.1 Å, and hollows of different stacking aren't told apart. Wavenumbers are with the slab held still, so by the reduced mass the stretch of a bond to one of its atoms is too low, by up to about half where that atom is much the lighter.", "search": "The learned potential PET-MAD relaxed 112 starts, which were made by docking it at random sites. It then tried 96 changes to the lowest. Another learned potential relaxed 144 more starts. DFT relaxed 5 of the proposed structures.", "known_errors": ["Against 9 binding energies of H, O and small molecules on Ru, Rh and Ir, derived from measurements, the mean absolute error was 0.33 eV (29% of the mean size) in rev-vdW-DF2, 0.49 (43%) in r²SCAN+rVV10, 0.33 (29%) in optB88-vdW and 0.29 (25%) in RPBE. In rev-vdW-DF2, all of them were too strong. RPBE's error is mostly that of NH₃ and two alkanes, which it binds too weakly or not at all. In rev-vdW-DF2, 7 differences between them of over 0.2 eV (0.61 on average) were 25% off, and 100% had the right sign. So rev-vdW-DF2 missed our pass mark (0.2 eV and 25%, with differences under 50% off and 85% right in sign). Trends between faces are barely tested. No measured case had a halogen, a precursor or a large ligand, or was on Mo or a compound.", "A random 75 early fragments were searched again, about three times as hard and from another seed. In rev-vdW-DF2 that found a state over 0.1 eV lower (3% of a mean formation energy) in 6 of them, by at most 0.8 eV. The larger ones among them had had about 50 to 65 starts on PET-MAD, where later ones have 112."], "first_starts_that_became_something_else_on_PET-MAD": {"cyclo[C(CH2)CCCHCHC]*": 7, "cyclo[C(C)CCHCHCCH2]*": 5, "CCH2CCCHCHC*": 5, "cyclo[CCH(CC(C)(CH2))CH]*": 2, "others": 5}, "formation_energy_eV": {"reaction": "7 CH4(g) → CH2C(C)CCHCHC* + 12 H2(g)", "rev-vdW-DF2": 6.7, "r²SCAN+rVV10": 7.45, "optB88-vdW": 6.94, "RPBE": 9.26, "range": "2.56 eV, 34% of their mean size (0.75 eV without RPBE)", "signs": "agree"}, "in_rev-vdW-DF2": {"bonded": "C to 3 Ru (×2); C to 1 Ru (×4); C to 2 Ru", "bonds_to_the_slab_Å": {"C1–Ru(s)": [1.98, 2.06, 2.07], "C2–Ru(s)": [2.22], "C4–Ru(s)": [2.51], "C6–Ru(s)": [2.02, 2.32], "C7–Ru(s)": [2.21], "C8–Ru(s)": [1.97, 2.03, 2.16], "C9–Ru(s)": [2.27]}, "own_bonds_Å": {"C1–C2": 1.44, "C2–C4": 1.44, "C4–C6": 1.43, "C6–C7": 1.5, "C7–C8": 1.44, "C7–C9": 1.42}, "bader_charge_e": -1.38, "bader_charges_e": {"C1": -0.5, "C2": -0.09, "C4": -0.05, "C6": -0.28, "C7": -0.03, "C8": -0.52, "C9": -0.13}, "work_function_eV": {"clean": 5.3, "with_it": 4.64}, "d_band_centre_of_the_bonded_atoms_when_clean_eV": -1.46, "largest_move_of_a_slab_atom_Å": 0.18, "wavenumbers_cm-1": "157 186 210 281 301 314 389 415 448 463 492 516 555 620 661 720 797 871 887 899 989 994 1138 1188 1227 1283 1304 1383 1414 2989 3021 3028 3115", "poses_and_their_eV_above_it_on_the_structures_mesh": [["C to 3 Ru (×2); C to 1 Ru (×4); C to 2 Ru", 0.0], ["C to 3 Ru (×3); C to 1 Ru (×4)", 0.02], ["C to 3 Ru (×2); C to 1 Ru (×3)", 0.16], ["C to 3 Ru (×3); C to 1 Ru (×3)", 0.27]], "structure_Å": "C1 0.00 0.00 1.28; C2 0.12 1.11 2.19; H3 1.02 1.16 2.81; C4 -0.75 2.25 2.31; H5 -0.38 3.02 3.01; C6 -2.03 2.48 1.70; C7 -2.95 3.62 2.02; C8 -2.53 4.80 1.31; C9 -4.33 3.48 2.35; H10 -4.70 2.50 2.67; H11 -4.86 4.35 2.75; Ru(s) -1.36 -0.80 0.07; Ru(s) 1.49 -0.80 0.10; Ru(s) 0.15 1.65 0.04; Ru(s) -2.68 1.57 0.02; Ru(s) -1.19 3.91 0.07; Ru(s) -4.09 3.88 0.13; Ru(s) -2.63 6.35 0.10"}, "run_times": ["a search for a fragment's poses with the learned potential PET-MAD (75 atoms): 775 s on 16 vCPUs (AMD EPYC).", "relaxations with a learned potential, and not DFT (75 atoms): 11 s on one shared H100.", "rev-vdW-DF2 relaxation of a slab, 6 runs (64 to 75 atoms): 29 to 141 s each on 16 vCPUs (AMD EPYC).", "rev-vdW-DF2 single point on a slab, with a search for lower electronic states, 4 runs (64 to 75 atoms): 16 to 329 s each on 16 vCPUs (AMD EPYC).", "r²SCAN+rVV10 single point on a slab, with a search for lower electronic states, 2 runs (64 to 75 atoms): 130 to 225 s each on 16 vCPUs (AMD EPYC).", "optB88-vdW single point on a slab, with a search for lower electronic states, 2 runs (64 to 75 atoms): 32 to 82 s each on 16 vCPUs (AMD EPYC).", "RPBE single point on a slab, with a search for lower electronic states, 2 runs (64 to 75 atoms): 24 to 76 s each on 16 vCPUs (AMD EPYC).", "rev-vdW-DF2 force constants of an adsorbate by finite differences in the DFT code, 2 runs (75 atoms): 524 to 854 s each on 16 vCPUs (AMD EPYC)."]}